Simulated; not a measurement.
{"formula": "K3GeO3(NH2)", "space_group": "P-1", "property": "lattice thermal conductivity", "of": {"temperature_K": 300}, "method": {"name": "the phonons' Boltzmann equation with three-phonon, four-phonon and isotope scattering, and wave-like tunnelling between branches, on forces from r²SCAN", "program": "The DFT code, phono3py 4.13 and FourPhonon 1.3, with our own scripts for the force constants", "known_error": "In our test of r²SCAN near 300 K on 7 crystals with such strongly damped phonons, it was typically a factor of 1.4 from the measured value, and mostly too low. None of those was a metal or a magnet, or held hydrogen."}, "notes": ["The crystal is taken as perfectly ordered, and any mixing of its elements on one kind of site, as in a solid solution, would usually lower the conductivity, and greatly if their masses differ widely.", "The conductivity is a mean over directions, for the perfect lattice as it is at 0 K, whether or not that survives to this temperature.", "The force constants were fitted to the forces in 142 randomly displaced supercells, with Born charges found by perturbation theory with r²SCAN.", "The strongest bonds set the cubic forces' share, which says little of a loosely held atom.", "The carriers' medians are weighted by the heat that each mode carries, and that of the free path needn't be the product of the other two. These medians follow whichever modes still carry the heat, so more scattering can raise them.", "Branches are counted from the lowest at each wavevector.", "The phonons' mesh has 343 wavevectors, and a listed mode's share of the heat is that of all its equivalent wavevectors together. The modes nearest Γ also stand for the longer waves that the mesh misses, so their shares, and those of the lowest frequencies, depend on the mesh.", "Tunnelling between branches is in the conductivity, and is left out of the shares of the heat and of the medians.", "Hydrogen's zero-point motion is large, and its effect on the force constants is left out. In our test, r²SCAN gave LiH 1.5 times its measured conductivity, and NaH 3 times a pressed pellet's.", "An element's sites are numbered in the order in which the structure lists them.", "Wavevectors q are in the reciprocal axes of the conventional cell.", "The remaining notes are on the crystal's structure and ground state.", "The gap in r²SCAN is typically 20 to 30% too narrow, by our tests."], "caution": "Some of these results are doubtful; see the notes after them.", "values": {"conductivity_W_per_m_K": 1.5, "conductivity_by_axis_W_per_m_K": {"a": 1.5, "b": 1.6, "c": 1.4}, "principal_conductivities_W_per_m_K": [1.3, 1.5, 1.7], "isotopically_pure_conductivity_W_per_m_K": 1.5, "conductivity_in_100_nm_grains_W_per_m_K": 1.3, "conductivity_by_axis_within_one_100_nm_grain_W_per_m_K": {"a": 1.4, "b": 1.5, "c": 1.2}, "frequency_below_which_heat_is_carried_in_100_nm_grains_cm-1": {"50%": 48, "90%": 147}, "percent_of_heat_by_the_lowest_three_branches_in_100_nm_grains": 68, "lattice_thermal_diffusivity_mm2_per_s": 0.75, "isochoric_heat_capacity_MJ_per_m3_K": 1.99, "heat_carriers": {"median_free_path_nm": 11, "median_speed_km_per_s": 2.2, "median_lifetime_ps": 4.0, "percent_of_heat_capacity_that_carries_half_the_heat": 0.82}, "frequency_below_which_heat_is_carried_cm-1": {"50%": 46, "90%": 137}, "percent_of_heat_by_frequency_cm-1": {"0 to 20": 9, "20 to 40": 32, "40 to 60": 25, "60 to 80": 10, "80 to 100": 5, "100 to 120": 5, "120 to 140": 4, "140 to 160": 2, "160 to 180": 1, "180 to 200": 1, "over 200": 5}, "percent_of_heat_by_branch": {"1": 24, "2": 24, "3": 26, "4": 3, "5": 2, "6": 2, "7 to 60": 20}, "modes_that_carry_the_most_heat": [{"branch": 3, "at": "q = (0, 1/7, 0)", "equivalent_wavevectors": 2, "frequency_cm-1": 32, "speed_km_per_s": 4.6, "lifetime_ps": 12, "percent_of_heat": 3.9}, {"branch": 3, "at": "q = (0, 0, 1/7)", "equivalent_wavevectors": 2, "frequency_cm-1": 30, "speed_km_per_s": 4.4, "lifetime_ps": 13, "percent_of_heat": 3.4}, {"branch": 3, "at": "q = (1/7, 0, 0)", "equivalent_wavevectors": 2, "frequency_cm-1": 36, "speed_km_per_s": 4.5, "lifetime_ps": 8.2, "percent_of_heat": 2.6}, {"branch": 3, "at": "q = (0, 1/7, −1/7)", "equivalent_wavevectors": 2, "frequency_cm-1": 48, "speed_km_per_s": 5.0, "lifetime_ps": 6.1, "percent_of_heat": 2.0}, {"branch": 2, "at": "q = (0, 1/7, 0)", "equivalent_wavevectors": 2, "frequency_cm-1": 18, "speed_km_per_s": 2.5, "lifetime_ps": 20, "percent_of_heat": 1.8}, {"branch": 1, "at": "q = (1/7, 0, −1/7)", "equivalent_wavevectors": 2, "frequency_cm-1": 20, "speed_km_per_s": 2.4, "lifetime_ps": 19, "percent_of_heat": 1.6}, {"branch": 2, "at": "q = (0, 0, 1/7)", "equivalent_wavevectors": 2, "frequency_cm-1": 18, "speed_km_per_s": 2.7, "lifetime_ps": 16, "percent_of_heat": 1.6}, {"branch": 1, "at": "q = (0, 0, 1/7)", "equivalent_wavevectors": 2, "frequency_cm-1": 15, "speed_km_per_s": 2.2, "lifetime_ps": 22, "percent_of_heat": 1.5}], "heat_capacity_weighted_anharmonic_linewidth_percent_of_frequency": 5.2, "cubic_forces_at_classical_thermal_displacements_percent_of_harmonic": 20, "four_phonon_percent_of_heat_carrying_phonons_scattering": 14, "tunnelling_percent_of_conductivity": 33}, "structure": {"cell": {"a": 6.36, "b": 6.663, "c": 7.18, "alpha": 96.88, "beta": 102.04, "gamma": 91.74}, "sites": [["K", "2i", 0.1522, 0.1969, 0.4831], ["K", "2i", 0.2176, 0.5216, 0.8702], ["K", "2i", 0.2638, 0.0889, 0.0285], ["Ge", "2i", 0.2904, 0.7039, 0.3076], ["O", "2i", 0.0676, 0.8477, 0.2386], ["O", "2i", 0.2237, 0.4442, 0.2418], ["O", "2i", 0.4951, 0.2192, 0.7925], ["N", "2i", 0.356, 0.7486, 0.5821], ["H", "2i", 0.4019, 0.8976, 0.6318], ["H", "2i", 0.4866, 0.6686, 0.6344]], "relaxed_in": "r²SCAN", "starting_structure": "a calculated one from the Materials Project"}, "ground_state": {"method": "r²SCAN", "program": "dft", "energy_above_hull_meV_per_atom": 0, "magnetic_order": "none"}, "notes_on_the_results": {"notes": ["The direction of the lowest principal value lies 13° from the normal to a and b.", "The conductivity would be 13% higher without four-phonon scattering, and unchanged in the relaxation-time approximation.", "Our own correction for the longest sound waves, which phono3py's mesh samples poorly, gives 11% of the conductivity.", "The grains' walls are taken to scatter every phonon. The conductivity in grains includes 0.50 W/(m K) of tunnelling, which was calculated again with the walls' scattering added to the modes' widths. The values by axis within one grain include tunnelling.", "Tunnelling isn't calculated again for the mean values without four-phonon scattering and with one isotope of each element, but is held at 0.49 W/(m K).", "By the fitted force constants, the lowest optical mode at Γ is 77 cm⁻¹, with 71% of its kinetic energy on K (34% on K2 and 20% on K1) and 20% on O; and the lowest mode of the waves that double the cell, at q = (0, 1/2, 0), is 46 cm⁻¹, with 48% of its kinetic energy on K (24% on K2 and 16% on K1), 28% on Ge and 17% on O (10% on O2). A mode can be low because its atoms are heavy, so these shares needn't show which atom is held most loosely.", "At 300 K its phonons are strongly damped. Heat then also shifts their frequencies, which is left out, and can change the value by a third or more.", "A separate calculation of its harmonic spectrum, by frozen waves, found no imaginary mode at its own wavevectors."]}, "run_times": {"this_property": ["Drawing of randomly displaced supercells: 3 s on 4 vCPUs (AMD EPYC).", "r²SCAN single point, 114 runs: from 5 s (100 atoms, 2 k-points) to 20 s (100 atoms, 2×2×2 k-mesh) on 16 vCPUs (AMD EPYC), summing to 21 min.", "r²SCAN single point, 32 runs (60 atoms, 4 k-points): 18 to 22 s each on 4 vCPUs (AMD EPYC), summing to 10 min.", "r²SCAN DFPT permittivity and Born charges with their ground state (20 atoms, 36 k-points, further k-points of its own for the field's response): 28 s on 16 vCPUs (AMD EPYC).", "phono3py and FourPhonon, phonon Boltzmann transport with three-phonon scattering and randomly sampled four-phonon processes, after a fit of force constants to given forces (20 atoms, 343 three-phonon q-points): 12 min on 16 vCPUs (AMD EPYC).", "Together these used 9.6 vCPU-hours."]}}